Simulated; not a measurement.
{"formula": "ZnAl2Te4", "space_group": "Fd-3m", "property": "band gap under pressure", "method": {"name": "r²SCAN+rVV10, from cells of slightly less and more volume with the shape and atoms relaxed, at 0 K", "program": "dft", "known_error": "In our tests of r²SCAN on nine mostly stiff crystals without moments, the gap's dE/d ln V was on average 1.0 eV from the measured one and its dE/dP 7 meV per GPa, though a soft crystal's error per GPa can be many times that."}, "notes": ["The slopes leave out spin–orbit coupling, which can change them.", "The remaining notes are on the crystal's structure and ground state.", "Without spin–orbit coupling, a narrow gap in r²SCAN+rVV10 of a compound of Sb, Te, Hg or Tl can be too wide as well as too narrow.", "With spin–orbit coupling a gap in r²SCAN+rVV10 is usually too narrow, so it needn't be nearer the real one than the gap without."], "caution": "Some of these results are doubtful; see the notes after them.", "structure": {"origin_choice": 2, "cell": {"a": 11.5}, "sites": [["Zn", "8a", 0.125, 0.125, 0.125], ["Al", "16d", 0.5, 0.5, 0.5], ["Te", "32e", 0.2579, 0.2579, 0.2579]], "relaxed_in": "r²SCAN+rVV10", "starting_structure": "a calculated one from the Open Quantum Materials Database"}, "values": {"gap_slope_with_pressure_meV_per_GPa": -13.6, "gap_slope_with_log_volume_eV": 0.78, "least_direct_gap_slope_with_log_volume_eV": 0.69, "hydrostatic_bulk_modulus_GPa": 57.5}, "ground_state": {"method": "r²SCAN+rVV10", "program": "dft", "energy_above_hull_meV_per_atom": 72, "band_gap_eV": 0.86, "band_gap_with_spin_orbit_eV": 0.64, "magnetic_order": "none"}, "notes_on_the_results": {"notes": ["With 2% less and more volume (steps of 0.02 in ln V), and the shape and atoms relaxed, the pressure changes by +1.20 and −1.10 GPa, which is a bulk modulus of 57.5 GPa.", "The r²SCAN+rVV10 gap changes by −16 meV when squeezed and by +15 meV when stretched, so dE/d ln V is 0.78 eV and dE/dP is −13.6 meV per GPa.", "The least direct gap changes by −14 meV when squeezed and by +14 meV when stretched, so its dE/d ln V is 0.69 eV and its dE/dP is −12.1 meV per GPa.", "A slope of under 1 eV in the volume is within the method's error, so even its sign is unsure.", "The remaining notes are on the crystal's structure and ground state.", "The crystal lies 72 meV per atom above another structure of this formula, a measured one (COD 1537369) in space group I-4."]}, "run_times": {"this_property": ["r²SCAN+rVV10 relaxation in a fixed cell, 3 runs (14 atoms, 5×5×5 k-mesh, 3 steps): 8 to 12 s each on 16 vCPUs, summing to 32 s.", "r²SCAN+rVV10 single point with band energies, 3 runs (14 atoms, 4×4×4 k-mesh, bands at 11 k-points): 20 s each on 4 vCPUs (Intel Xeon), summing to 60 s.", "Together these used 13 vCPU-minutes."]}}